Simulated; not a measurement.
{"formula": "CaLa6Y", "space_group": "P4/mmm", "property": "relaxed structure and formation energy", "method": {"name": "r²SCAN", "program": "dft", "known_error": "On alloys and other crystals with few anions or none in our tests, it missed measured formation enthalpies by 0.05 eV per atom and volumes by 1.5% on average. Its competing phases and elements may have used any of our builds. Put on one zero, their energies agreed within 0.13 meV per atom in nine of ten, but about one magnetic run in fifty ended in another state."}, "notes": ["The hull is built from a list of measured and predicted phases of these elements, in the same method. Most of those were relaxed by a learned potential and then loosely by DFT, which in a few left the potential's cell as it was.", "In our tests the cohesive energies of 22 transition metals missed by 0.4 eV per atom on average, and a compound carries its elements' errors in proportion.", "The states at the Fermi level are averaged over about 0.1 eV.", "A label such as La1 counts that element's sites, in the structure's order.", "The formation energy is relative to fcc Ca, double hcp La and hcp Y (ferromagnetic in r²SCAN, unlike the real metal; the moments lower that metal by about 40 meV per Y atom).", "Our list of phases has no other structure of this formula, so none was compared.", "r²SCAN can give a metal moments that are too large, or that the real one lacks, and can choose the wrong order."], "values": {"formation_energy_eV_per_atom": 0.012, "energy_above_hull_meV_per_atom": 12, "cohesive_energy_eV_per_atom": 3.71, "band_gap_eV": 0.0, "states_at_fermi_level_per_eV_per_atom": 0.7, "unenhanced_sommerfeld_coefficient_mJ_per_K2_per_mol_of_atoms": 1.64, "density_g_per_cm3": 5.14, "volume_Å3_per_atom": 38.86, "magnetic_order": "antiferromagnetic", "kind_of_order_is_decided_in_this_method": true, "net_moment_μB_per_formula_unit": 0.0, "dimensions_of_bonding": 3, "is_polar": false, "nearest_neighbours_Å": {"La–La": 3.74, "La–Y": 3.74, "Ca–La": 3.78}, "neighbours": {"Ca": "12 La (4 at 3.78 and 8 at 3.89 Å) [cuboctahedron]", "La1": "4 Ca at 3.78 Å and 8 La at 3.89 Å [cuboctahedron]", "La2": "8 La at 3.74 Å and 4 Y at 3.78 Å [cuboctahedron]", "La3": "8 La (2 at 3.74, 4 at 3.78 and 2 at 3.89 Å), 2 Y at 3.74 Å and 2 Ca at 3.89 Å [cuboctahedron]", "Y": "12 La (8 at 3.74 and 4 at 3.78 Å) [cuboctahedron]"}, "lowest_mixture_of_other_formulas": [{"formula": "La", "share_of_atoms": 0.75}, {"formula": "Ca", "share_of_atoms": 0.125}, {"formula": "Y", "share_of_atoms": 0.125}], "energy_above_that_mixture_meV_per_atom": 12}, "structure": {"cell": {"a": 5.342, "c": 10.894}, "sites": [["Ca", "1a", 0, 0, 0], ["La", "1c", 0.5, 0.5, 0], ["La", "1d", 0.5, 0.5, 0.5], ["La", "4i", 0, 0.5, 0.2593], ["Y", "1b", 0, 0, 0.5]], "relaxed_in": "r²SCAN", "before_relaxation": {"source": "a calculated one from the Alexandria database", "space_group": "P4/mmm", "cell": {"a": 5.271, "c": 10.544}, "sites": [["Ca", "1a", 0, 0, 0], ["La", "1c", 0.5, 0.5, 0], ["La", "1d", 0.5, 0.5, 0.5], ["La", "4i", 0, 0.5, 0.2563], ["Y", "1b", 0, 0, 0.5]]}}, "notes_on_the_results": {"notes": ["DFT reaches this structure both by itself and after a learned potential has taken the relaxation's first steps. No distortion of lower symmetry was looked for, except any that an order of spins or orbitals brings, so the crystal may be unstable against one."]}, "run_times": {"relaxation_and_ground_state": ["The learned potential PET-MAD, first guess at the structure, which DFT may not use (8 atoms): 14 s on 4 vCPUs (AMD EPYC).", "r²SCAN single point, 11 runs: from 9 s (8 atoms, 100 k-points, light settings) to 54 s (16 atoms, 50 k-points, spin-polarised, light settings) on 4 vCPUs (AMD EPYC), summing to 5.5 min.", "r²SCAN single point, 6 runs (16 atoms, spin-polarised, light settings): from 21 s to 36 s (both of those: 64 k-points) on 16 vCPUs (AMD EPYC), summing to 2.9 min.", "r²SCAN relaxation, 6 runs (spin-polarised): from 16 s (8 atoms, 75 k-points, 4 steps) to 50 s (16 atoms, 75 k-points, 6 steps) on 16 vCPUs (AMD EPYC), summing to 3.6 min.", "r²SCAN single point with band energies (16 atoms, 147 k-points, bands at 58 k-points, spin-polarised): 86 s on 16 vCPUs (AMD EPYC).", "Together these used 2.5 vCPU-hours."]}}